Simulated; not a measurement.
{"formula": "Sr3Cu2O5", "space_group": "Immm", "property": "surface energy and band edges", "of": {"face": "(0 0 1)", "termination": "O, with Sr at 0.10 Å beneath it as cut"}, "method": {"name": "r²SCAN on a slab, with HSE06 for the band edges that are marked so", "program": "dft", "known_error": "Magnets with a gap are untested, and on ten faces of other crystals ionisation energies were on average 0.8 eV too low in r²SCAN and 0.4 eV off in HSE06, and up to 1.7 and 1.1 too low."}, "notes": ["Those differ slightly, which adds to the error of any difference between the runs, and can by itself fail a check.", "The slab was started in the crystal's magnetic order, and no other was tried at the face.", "The moments are sizes, for each element's outermost atoms, however deep those lie. Each is within a sphere whose radius is about 0.4 of its atom's shortest bond, so a change in that bond at the face changes the value by that alone.", "The cut breaks 14.7 Sr–O (2.52 Å) bonds per nm², for the two new faces together.", "The slab's atoms weren't shaken in DFT, so any distortion that orders the orbitals at the face may have been missed. In our tests with a U on six faces whose ions have a choice of orbitals, shaking lowered two surface energies, by 12 and 23%.", "The slab is bare and stoichiometric. A learned potential (PET-OMat) chose its cut and starting positions, from which r²SCAN relaxed it, with its middle held. A reconstruction may have been missed.", "The remaining notes are on the crystal's structure and ground state.", "r²SCAN can choose the wrong magnetic order, or give one to a crystal that really has none."], "caution": "The crystal's structure or ground state is in some doubt; see the notes after the results.", "structure": {"cell": {"a": 3.483, "b": 3.917, "c": 20.451}, "sites": [["Sr", "2a", 0, 0, 0], ["Sr", "4i", 0, 0, 0.186], ["Cu", "4i", 0, 0, 0.4043], ["O", "2c", 0.5, 0.5, 0], ["O", "4i", 0, 0, 0.3091], ["O", "4j", 0.5, 0, 0.0954]], "relaxed_in": "r²SCAN", "starting_structure": "a calculated one, made by putting other elements into a structure from the Materials Project or the Crystallography Open Database and relaxing it with the learned potential PET-OMat", "slab": {"atoms": 60, "thickness_A": 30.7, "surface_cell": {"a": 5.24, "b": 5.24, "gamma": 83.3}}}, "values": {"surface_energy_J_per_m2": 0.67, "ionisation_energy_eV": 2.88, "electron_affinity_eV": 1.94, "ionisation_energy_hse06_eV": 3.99, "electron_affinity_hse06_eV": 1.13, "gap_at_face_eV": 0.94, "tensile_surface_stress_averaged_over_directions_N_per_m": 1.8, "outer_atoms_move_out_from_slab_middle_A": {"O": -0.01}, "moment_within_spheres_of_topmost_atoms_μB": {"Cu": 0.45}, "their_moment_within_spheres_in_the_crystal_μB": {"Cu": 0.47}}, "ground_state": {"method": "r²SCAN", "program": "dft", "energy_above_hull_meV_per_atom": 3, "magnetic_order": "antiferromagnetic"}, "notes_on_the_results": {"notes": ["The remaining notes are on the crystal's structure and ground state.", "Without a U, the gap in r²SCAN of a compound with moments on an open d shell can be several times too narrow."]}, "run_times": {"this_property": ["The learned potential PET-OMat, first guess at the structure, which DFT may not use (20 atoms): 10 s on 4 vCPUs (AMD EPYC).", "The learned potential PET-OMat, screening and relaxations of candidate slabs, 4 runs: from 53 s (at most 96 atoms, 1 face) to 4.4 min (at most 200 atoms, 4 faces) on 16 vCPUs, summing to 9.1 min.", "r²SCAN relaxation in a fixed cell, 10 runs (spin-polarised, cell with vacuum): from 32 s (40 atoms, 25 k-points, 3 steps) to 6.6 min (80 atoms, 15 k-points, 6 steps) on 16 vCPUs (AMD EPYC), summing to 34 min.", "r²SCAN single point, 20 runs (spin-polarised): from 12 s (20 atoms, 126 k-points) to 5.1 min (80 atoms, 18 k-points, cell with vacuum) on 16 vCPUs, summing to 38 min.", "r²SCAN single point with band energies, 6 runs (spin-polarised): from 16 s (20 atoms, 72 k-points, bands at 1 k-point) to 7.8 min (80 atoms, 18 k-points, bands at 22 k-points, cell with vacuum) on 16 vCPUs, summing to 28 min.", "r²SCAN single point with band energies (20 atoms, 36 k-points, bands at 1 k-point, spin-polarised): 15 s on 4 vCPUs (AMD EPYC).", "HSE06 single point with band energies (20 atoms, 36 k-points, bands at 4 k-points, spin-polarised): 66 s on 16 vCPUs (AMD EPYC).", "HSE06 single point, 2 runs (40 atoms, spin-polarised, cell with vacuum): 55 min (8 k-points) and 68 min (16 k-points) on 16 vCPUs (AMD EPYC).", "HSE06 single point, 2 runs (60 atoms, 8 k-points, spin-polarised, cell with vacuum): 86 to 89 min each on 32 vCPUs (AMD EPYC).", "r²SCAN single point, 2 runs (spin-polarised, cell with vacuum): 3.6 min (60 atoms, 8 k-points) and 23 min (80 atoms, 18 k-points) on 16 vCPUs (AMD EPYC).", "HSE06 single point, unfinished (80 atoms, 4 k-points, spin-polarised, cell with vacuum): 5.0 h on 32 vCPUs (AMD EPYC).", "Together these used 322 vCPU-hours.", "These runs were for 5 cuts of its faces together."]}}